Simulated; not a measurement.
{"formula": "Ba2FeTeO6", "space_group": "I4/mmm", "property": "band gap", "method": {"name": "HSE06, without phonons or spin–orbit coupling, but for the values that name the coupling", "program": "dft", "known_error": "In our tests on 44 magnetic insulators of 3d metals, HSE06 missed the measured gap, mostly an edge of absorption, by 0.7 eV on average, and was usually too wide."}, "notes": ["Whether the gap is direct is judged in the zone of the magnetic cell, which is twice as large as the crystal's primitive cell and folds its bands.", "That is with the moments along c, and is only an estimate, since a magnet's band edges may be other states in the two methods.", "The remaining notes are on the crystal's structure and ground state.", "r²SCAN+U can choose the wrong magnetic order, or give one to a crystal that really has none.", "With a U, an order of the d orbitals can distort a crystal far more than it really does."], "values": {"band_gap_eV": 1.71, "gap_type": "indirect", "least_direct_gap_eV": 2.1, "band_gap_with_spin_orbit_eV": 1.72, "sizes_of_the_largest_moments_within_atomic_spheres_μB": {"Fe": 3.41}}, "structure": {"cell": {"a": 5.874, "c": 7.984}, "sites": [["Ba", "4d", 0, 0.5, 0.25], ["Fe", "2a", 0, 0, 0], ["Te", "2b", 0, 0, 0.5], ["O", "4e", 0, 0, 0.2553], ["O", "8h", 0.2675, 0.2675, 0]], "relaxed_in": "r²SCAN+U (U = 2.5 eV on Fe)", "starting_structure": "a calculated one from the Open Quantum Materials Database"}, "ground_state": {"method": "r²SCAN+U", "program": "dft", "energy_above_hull_meV_per_atom": 16, "band_gap_eV": 1.17, "band_gap_with_spin_orbit_eV": 1.18, "magnetic_order": "antiferromagnetic"}, "notes_on_the_results": {"notes": ["The gap with spin–orbit coupling is HSE06's, plus the 0.01 eV that the coupling adds to the gap in r²SCAN+U on this structure.", "The remaining notes are on the crystal's structure and ground state.", "The crystal's relaxation began in space group Fm-3m with 10 atoms in the primitive cell, and didn't keep that symmetry."]}, "run_times": {"this_property": ["HSE06 single point (20 atoms, 32 k-points, spin-polarised): 21 s on 16 vCPUs (AMD EPYC)."]}}